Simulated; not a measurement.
{"formula": "Ba2TiO4", "space_group": "P2_1/c", "property": "core-level binding energy in X-ray photoemission", "of": {"line": "Ba 3d5/2"}, "method": {"name": "HSE06 without the valence electrons' spin–orbit coupling, with a core electron taken out of one atom in a supercell of 56 atoms, and the valence electrons relaxed (ΔSCF)", "program": "dft", "known_error": "In our tests without moments, this calculation in HSE06 put 15 measured lines of elements past Ti too low by 0.4 to 2.8 eV, and in our runs it put the 3d lines of Ba and Cs about 5 eV below estimates that add r²SCAN's shift to the metal's measured line, so only differences between one element's crystals should be set against measurements."}, "notes": ["The hole leaves the supercell charged. The DFT code adds 0.56 eV for its periodic images, with the electrons' permittivity of 3.5 to 3.7 that it gives in r²SCAN.", "Counted from the valence band's top, an energy tells as much of that top as of the atom's charge, and a spectrum that is counted from the Fermi level would lie higher.", "The sites of Ba are numbered as the structure lists them, and a value without a site is the mean over its atoms.", "The energies are the calculation's own, with no measured line to set their scale. In the supercell, the DFT code's search for a lower state of the electrons was off. Satellites, vibrations and surfaces are left out.", "The remaining notes are on the crystal's structure and ground state.", "In a wide-gap oxide of Ti, V, Nb, Ta, Mo or W, the gap in r²SCAN is typically 0 to 15% below the measured edge of absorption, by our tests."], "structure": {"cell": {"a": 6.148, "b": 7.682, "c": 11.873, "beta": 117.45}, "sites": [["Ba", "4e", 0.0251, -0.0011, 0.3007], ["Ba", "4e", 0.3069, 0.1594, 0.0743], ["Ti", "4e", 0.3434, 0.72, 0.0828], ["O", "4e", 0.1424, 0.6755, 0.6375], ["O", "4e", 0.2591, 0.6813, 0.4281], ["O", "4e", 0.2791, 0.0091, 0.5655], ["O", "4e", 0.3336, 0.2397, 0.8116]], "relaxed_in": "r²SCAN", "starting_structure": "a measured one from the Crystallography Open Database"}, "values": {"binding_energy_from_the_valence_band_top_eV": 773.2, "binding_energy_from_the_valence_band_top_by_site_eV": {"Ba1": 772.91, "Ba2": 773.5}, "counted_from": "the valence band's top"}, "ground_state": {"method": "r²SCAN", "program": "dft", "energy_above_hull_meV_per_atom": 0, "magnetic_order": "none"}, "notes_on_the_results": {"notes": ["The same calculation in plain r²SCAN gives a mean of 776.79 eV. Part of that difference is the core's own, and alike in all of the element's crystals.", "The energies include +0.06 eV, by which a finer search of the k-points moves their zero in the ground state's own functional."]}, "run_times": {"this_property": ["HSE06 single point (28 atoms, 18 k-points): 43 s on 16 vCPUs (AMD EPYC).", "r²SCAN DFPT permittivity and Born charges with their ground state (28 atoms, 24 k-points, further k-points of its own for the field's response): 57 s on 16 vCPUs (AMD EPYC).", "pydefect, image-charge correction: 2 s on 4 vCPUs (AMD EPYC).", "HSE06 ΔSCF core-level binding energy from a ground state and a spin-polarised core-hole run, 2 runs (56 atoms, 9 k-points): 33 to 35 min each on 32 vCPUs (AMD EPYC).", "r²SCAN single point (28 atoms, 18 k-points): 8 s on 4 vCPUs (AMD EPYC).", "r²SCAN ΔSCF core-level binding energy from a ground state and a spin-polarised core-hole run, 2 runs (56 atoms, 9 k-points): 80 to 82 s each on 16 vCPUs (AMD EPYC).", "Together these used 38 vCPU-hours."]}}